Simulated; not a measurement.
{"formula": "Hf7TiO16", "space_group": "P1", "property": "Seebeck coefficient against doping and temperature", "of": {"carriers": "electrons"}, "method": {"name": "Boltzmann equation at a constant relaxation time, on HSE06's bands with spin–orbit coupling, as our own script fitted them to its levels and r²SCAN's", "program": "The DFT code and BoltzTraP2 26.3.1"}, "notes": ["BoltzTraP2 interpolated the bands from 160 k-points that symmetry leaves distinct, and misses further points near the edges by about 2 meV.", "Each mass is that of one parabolic band with as many electrons and the same conductivity or Seebeck coefficient.", "The values without an axis are for grains of all orientations side by side. In so low a symmetry the axes are the conductivity's principal ones, which are found anew at each doping and temperature.", "While one sign of carrier conducts, the coefficient depends on how the relaxation time changes with energy, and not on its length. The second set of values has scattering in proportion to the density of states, which in doped crystals missed measurements by more, nearly always falling short, and sometimes had the wrong sign.", "Doping only moves the Fermi level in the static crystal's bands, which is crude at 10²¹ per cm³. Phonon drag and polarons are left out, and whether the crystal can be so doped or so heated isn't calculated.", "The remaining notes are on the crystal's structure and ground state.", "In a wide-gap oxide of Ti, V, Nb, Ta, Mo or W, the gap in r²SCAN is typically 0 to 15% below the measured edge of absorption, by our tests."], "caution": "Some of these results are doubtful; see the notes after them.", "values": {"net_doping_per_cm3": [1e+18, 1e+19, 1e+20, 1e+21], "seebeck_coefficient_microvolt_per_K": {"300 K": [-780, -582, -383, -184], "600 K": [-818, -620, -421, -220], "900 K": [-829, -630, -431, -229]}, "seebeck_coefficient_with_scattering_by_density_of_states_microvolt_per_K": {"300 K": [-743, -544, -348, -165], "600 K": [-814, -616, -418, -220], "900 K": [-831, -632, -434, -233]}, "seebeck_coefficient_by_axis_microvolt_per_K": {"best conducting": {"300 K": [-772, -574, -375, -173], "600 K": [-824, -626, -428, -235], "900 K": [-847, -648, -450, -249]}, "second": {"300 K": [-803, -605, -407, -212], "600 K": [-817, -619, -419, -207], "900 K": [-806, -608, -408, -203]}, "third": {"300 K": [-755, -556, -358, -159], "600 K": [-795, -597, -398, -196], "900 K": [-810, -612, -413, -211]}}, "conductivity_over_relaxation_time_1e18_per_ohm_m_s": {"300 K": [0.0016, 0.016, 0.16, 1.4], "600 K": [0.00098, 0.0098, 0.097, 0.91], "900 K": [0.00072, 0.0072, 0.071, 0.67]}, "conductivity_over_relaxation_time_by_axis_1e18_per_ohm_m_s": {"best conducting": {"300 K": [0.0025, 0.025, 0.25, 2.3], "600 K": [0.0015, 0.015, 0.15, 1.4], "900 K": [0.0012, 0.012, 0.12, 1.1]}, "second": {"300 K": [0.0016, 0.016, 0.15, 1.4], "600 K": [0.0011, 0.011, 0.11, 1.0], "900 K": [0.00077, 0.0077, 0.076, 0.7]}, "third": {"300 K": [0.00066, 0.0066, 0.065, 0.54], "600 K": [0.00034, 0.0034, 0.033, 0.3], "900 K": [0.00022, 0.0022, 0.022, 0.2]}}, "fermi_level_above_the_conduction_band_bottom_eV": {"300 K": [-0.19, -0.13, -0.07, 0.0], "600 K": [-0.42, -0.3, -0.18, -0.06], "900 K": [-0.66, -0.48, -0.3, -0.12]}, "conductivity_mass_in_electron_masses": {"300 K": [18, 18, 18, 20], "600 K": [29, 29, 29, 31], "900 K": [39, 39, 40, 42]}, "seebeck_mass_in_electron_masses": {"300 K": [9.2, 9.2, 9.1, 8.4], "600 K": [6.2, 6.2, 6.1, 5.7], "900 K": [4.5, 4.5, 4.4, 4.1]}, "highest_power_factor_over_relaxation_time_1e10_W_per_m_K2_s": {"300 K": 4.8, "600 K": 4.4, "900 K": 3.5}, "doping_at_that_power_factor_per_cm3": {"300 K": 9e+20, "600 K": 1e+21, "900 K": 1e+21}, "seebeck_coefficient_at_that_power_factor_microvolt_per_K": {"300 K": -194, "600 K": -220, "900 K": -229}, "gap_of_these_bands_eV": 4.73}, "structure": {"cell": {"a": 7.06, "b": 7.124, "c": 7.235, "alpha": 118.87, "beta": 119.17, "gamma": 90.49}, "sites": [["Hf", "1a", 0, 0, 0], ["Hf", "1a", 0.0075, 0.5163, 0.0634], ["Hf", "1a", 0.0269, 0.5351, 0.5632], ["Hf", "1a", 0.4781, 0.4805, 0.4979], ["Hf", "1a", 0.4913, 0.5043, 0.9958], ["Hf", "1a", 0.5164, 0.0303, 0.5565], ["Hf", "1a", 0.9709, 0.9864, 0.4948], ["Ti", "1a", 0.5167, 0.0335, 0.071], ["O", "1a", 0.0901, 0.3517, 0.2545], ["O", "1a", 0.1578, 0.5201, 0.8902], ["O", "1a", 0.1704, 0.915, 0.8098], ["O", "1a", 0.2937, 0.1664, 0.6597], ["O", "1a", 0.3516, 0.706, 0.3921], ["O", "1a", 0.3646, 0.1249, 0.3001], ["O", "1a", 0.3793, 0.6273, 0.7487], ["O", "1a", 0.4819, 0.3355, 0.1593], ["O", "1a", 0.5891, 0.8594, 0.2433], ["O", "1a", 0.6491, 0.0246, 0.9026], ["O", "1a", 0.6568, 0.4096, 0.7998], ["O", "1a", 0.8001, 0.6686, 0.6678], ["O", "1a", 0.8363, 0.2129, 0.3938], ["O", "1a", 0.8638, 0.6293, 0.3029], ["O", "1a", 0.8755, 0.1294, 0.7555], ["O", "1a", 0.9851, 0.8443, 0.1669]], "relaxed_in": "r²SCAN", "starting_structure": "an ordered model of a disordered alloy, made by putting other elements into a structure from the Materials Project or the Crystallography Open Database and relaxing it with the learned potential PET-OMat"}, "ground_state": {"method": "r²SCAN", "program": "dft", "energy_above_hull_meV_per_atom": 38, "magnetic_order": "none"}, "notes_on_the_results": {"notes": ["The electrons are so heavy that they may hop rather than move in bands, which the calculation assumes.", "The bands are r²SCAN's, corrected by a fit to HSE06's own levels at 44 k-points. Near the edges the fit misses a point that is left out of it by about 3 meV, on average.", "The bands have a gap of 4.73 eV, against a gap of 3.45 eV in r²SCAN with spin–orbit coupling.", "Within 0.3 eV of their bottom, the conduction bands have minima at a point near k = (−0.08, 0.12, 0.14) (2 valleys, with one spin), at Γ (one valley, with one spin, 0.01 eV higher) and at Γ (one valley, 0.08 eV higher). Here k is in the reciprocal axes of the conventional cell. Valleys with a barrier of under 15 meV between them count as one. Where the coupling parts the spins, a valley that is named for a point may lie beside it.", "The highest power factor is sought among the dopings of 10¹⁷ to 10²¹ per cm³ that give the coefficient the carriers' own sign, and leave the Fermi level within 0.5 eV of the gap. At 600 and 900 K it is still rising at one of those limits."], "on_the_method": {"known_error": "In our only tests with gaps over 1 eV in r²SCAN, on three oxides and TiCoSb, whose gaps reach 2.2 eV, it fell short of all 14 measured coefficients, typically by a third."}}, "run_times": {"this_property": ["r²SCAN+SOC single point with band energies, 7 runs (24 atoms, 48 k-points): from 65 s (bands at 14 k-points) to 1.7 min (bands at 38 k-points) on 16 vCPUs (AMD EPYC), summing to 10 min.", "Gaussian-process model of a hybrid's correction to the bands, 3 runs: 2 s each on 4 vCPUs (AMD EPYC), summing to 6 s.", "HSE06+SOC single point with band energies, 5 runs (24 atoms, 3×3×3 k-mesh, bands at 6 k-points, light settings): 4.2 to 5.3 min each on 32 vCPUs (AMD EPYC), summing to 23 min.", "BoltzTraP2, band interpolation and Boltzmann transport (24 atoms, 30 bands, 160 irreducible k-points): 8 s on 4 vCPUs (AMD EPYC).", "BoltzTraP2, band interpolation and search for valleys (24 atoms, 30 bands, 160 irreducible k-points): 3 s on 4 vCPUs (AMD EPYC).", "Together these used 15 vCPU-hours."]}}